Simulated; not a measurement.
{"formula": "AgCuAl2O4", "space_group": "P-6m2", "property": "dielectric response", "method": {"name": "r²SCAN perturbation theory, at 0 K", "program": "dft", "known_error": "In our tests against measurements, in r²SCAN, electronic permittivities over 5, in transition metals' compounds, were typically 16% too high (12 crystals), and static ones under 20 in those compounds were 13% off (10, mostly measured at room temperature)."}, "notes": ["In our tests on crystals that have gaps under 1.5 eV and no Pb or Bi, the electronic permittivity was up to 40% off.", "Our six compounds of Cu had electronic permittivities 15 to 38% too high.", "The indices and the reflectance, at normal incidence, hold well below the gap and above the vibrations, and the polarisability is by Clausius and Mossotti's relation. A single permittivity is a mean over directions, and the single index and the reflectance follow from the mean electronic permittivity. The principal indices are listed lowest first, and the birefringence is their spread.", "Tensors have x along a and y in the plane of a and b, and a Born tensor is that of the atom at its site's listed position, with a row for each direction of the field. An element's sites are numbered in the structure's order.", "The listed frequencies are harmonic, at Γ and transverse, with each degenerate set given once. Stability away from Γ wasn't calculated.", "The static permittivity is for a cell that keeps its shape, so it leaves out any part from a piezoelectric strain.", "The remaining notes are on the crystal's structure and ground state.", "r²SCAN binds monovalent Cu in oxides too weakly against divalent Cu and the metal, by about 0.1 eV for each Cu atom in our test against measurement. So it makes Cu₂O unstable against CuO and Cu, though the real one is stable.", "r²SCAN puts Cu's and Ag's filled d levels too high, so such a compound's gap is typically 0.8 to 1.5 eV too narrow, and can close."], "values": {"static_permittivity": 9.58, "electronic_permittivity": 5.3, "ionic_permittivity": 4.29, "refractive_index": 2.3, "principal_refractive_indices": [2.156, 2.371, 2.371], "birefringence": 0.216, "reflectance_below_the_gap": 0.155, "electronic_polarisability_Å3_per_formula_unit": 11.8, "static_permittivity_tensor": [[10.7, 0, 0], [0, 10.7, 0], [0, 0, 7.44]], "electronic_permittivity_tensor": [[5.62, 0, 0], [0, 5.62, 0], [0, 0, 4.65]], "born_charges_e": [{"site": "Ag", "mean": 1.13, "tensor": [[0.88, 0, 0], [0, 0.88, 0], [0, 0, 1.62]]}, {"site": "Cu", "mean": 1.09, "tensor": [[0.82, 0, 0], [0, 0.82, 0], [0, 0, 1.65]]}, {"site": "Al", "mean": 3.07, "tensor": [[3.1, 0, 0], [0, 3.1, 0], [0, 0, 3.01]]}, {"site": "O1", "mean": -2.07, "tensor": [[-1.98, 0, 0], [0, -1.98, 0], [0, 0, -2.24]]}, {"site": "O2", "mean": -2.11, "tensor": [[-1.97, 0, 0], [0, -1.97, 0], [0, 0, -2.4]]}], "infrared_active_frequencies_cm-1": [69, 140, 227, 425, 432, 493, 670, 781], "permittivity_that_each_adds": [0.37, 0.27, 0.02, 0.03, 0.01, 2.71, 0.85, 0.04], "other_optical_frequencies_cm-1": [64, 317, 420, 487, 738, 835], "highest_polar_longitudinal_frequency_cm-1": 855}, "structure": {"cell": {"a": 2.864, "c": 11.775}, "sites": [["Ag", "1a", 0, 0, 0], ["Cu", "1d", "1/3", "2/3", 0.5], ["Al", "2i", "2/3", "1/3", 0.2606], ["O", "2g", 0, 0, 0.1794], ["O", "2h", "1/3", "2/3", 0.3421]], "relaxed_in": "r²SCAN", "starting_structure": "a calculated one from the Open Quantum Materials Database"}, "ground_state": {"method": "r²SCAN", "program": "dft", "energy_above_hull_meV_per_atom": 26, "magnetic_order": "none"}, "notes_on_the_results": {"notes": ["Of the 4.29 that the ions add to the mean permittivity, 2.71 comes from the vibration at 493 cm⁻¹ (kinetic energy 50% O and 50% Al), 0.85 from that at 670 cm⁻¹ (58% O and 41% Al) and 0.37 from that at 69 cm⁻¹ (61% Ag and 23% Cu). The polar vibrations' mean frequency, weighted by what each adds and taken over inverse squares, is 202 cm⁻¹.", "The lowest optical vibration's kinetic energy is 53% O and 47% Al, and the highest one's 62% O and 38% Al."]}, "run_times": {"this_property": ["r²SCAN DFPT Γ-point phonons, permittivity and Born charges with their ground state (8 atoms, 300 k-points, 400-point k-mesh for the field's response in a reduced basis): 1.9 min on 16 vCPUs (Intel Xeon)."]}}